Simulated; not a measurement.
{"formula": "KBiMgF6", "space_group": "P-31c", "property": "spin–orbit splittings at the band edges", "method": {"name": "r²SCAN with spin–orbit coupling", "program": "dft", "known_error": "In our tests on 11 semiconductors with no atom heavier than tellurium, r²SCAN's split-off energies were typically 5% under the measured ones (in Carrier and Wei, arXiv:cond-mat/0403409), while its gaps are usually too narrow, and its spin splittings have had only one test against measurement (Sakano et al., arXiv:1205.3005)."}, "notes": ["The bands, and so the gap, were made self-consistent with spin–orbit coupling, with no atom moved.", "The crystal has an inversion, which with time reversal keeps every level twofold, so no band's spins are split.", "The remaining notes are on the crystal's structure and ground state.", "Without spin–orbit coupling, the gap in r²SCAN of a compound of Pb, Bi or Po can be far wider than the real one, as it is in PbTe and Bi₂Te₃.", "With spin–orbit coupling a gap in r²SCAN is usually too narrow, so it needn't be nearer the real one than the gap without."], "structure": {"cell": {"a": 5.787, "c": 10.696}, "sites": [["K", "2b", 0, 0, 0], ["Bi", "2c", "1/3", "2/3", 0.25], ["Mg", "2d", "2/3", "1/3", 0.25], ["F", "12i", 0.0348, 0.3903, 0.6466]], "relaxed_in": "r²SCAN", "starting_structure": "a calculated one from the Alexandria database"}, "values": {"r²SCAN_gap_without_the_coupling_eV": 5.02, "r²SCAN_gap_with_the_coupling_eV": 4.42, "valence_top_at": "K", "conduction_bottom_at": "Γ", "valence_spin_splitting_meV": 0, "valence_spin_splitting_coefficient_α_eV_Å": 0, "conduction_spin_splitting_meV": 0, "conduction_spin_splitting_coefficient_α_eV_Å": 0}, "ground_state": {"method": "r²SCAN", "program": "dft", "energy_above_hull_meV_per_atom": 101, "magnetic_order": "none"}, "notes_on_the_results": {"notes": ["Without the coupling, neither edge is a threefold level that lies clear of the other bands, so no split-off energy is given."]}, "run_times": {"this_property": ["r²SCAN+SOC single point with band energies (18 atoms, 48 k-points, with a search for the band edges over many further k-points): 13 s on 16 vCPUs (Intel Xeon)."]}}